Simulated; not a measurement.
{"formula": "ScHf3Mn8", "space_group": "Cm", "property": "orbital make-up of the electronic states", "method": {"name": "r²SCAN, with Löwdin's projections of the states", "program": "our DFT code", "known_error": "In our tests on 61 crystals, our DFT code and VASP agreed within 0.05 eV on a centre and 1 point on a share nine times in ten, but another choice of orbitals often changes a share by 10 to 60% of itself, and typically moves a centre by 0.1 eV, or by 0.3 for an early metal's d and 0.7 for a metal's p."}, "notes": ["Our DFT code projects the states on free atoms' orbitals, made orthogonal by Löwdin's method, and our own script averages over energy, so counts and shares are approximate.", "A shell's centre is the mean energy of the middle 80% of its filled states, over all its element's atoms, and its marks are the means around their 10% and 90% points. Its count includes its share of the bonds, so a formally empty shell has one too.", "Energies are from the Fermi level, and states are counted down to −12 eV, or −17 for Sc 3d and Hf 5d. A shell may have gaps between its marks, so its centre is a mean and needn't be a level. Weight in a distant band can pull a mark far out, and the centre too.", "Densities of states are of both spins, and are converged to about 5%, except beside narrow peaks and in dips. Those at the Fermi level are averaged over about 0.1 eV, so beside a steep edge they take in its tail.", "The rest of the states lies in shells that aren't named, such as most elements' outer s, or in no orbital, as between the atoms. Most metals' empty p shells aren't projected on, so their neighbours' counts and shares take in part of that weight.", "The d shell of Sc is wide enough to take in part of the neighbours' states, so its weight in the filled states and at the Fermi level can be too high.", "These states are calculated without spin–orbit coupling, which would split Hf 5d.", "The remaining notes are on the crystal's structure and ground state.", "r²SCAN can give a metal moments that are too large, or that the real one lacks, and can choose the wrong order.", "r²SCAN's large moments on Mn made several metals' volumes over 5% too large in our tests."], "caution": "The crystal's structure or ground state is in some doubt; see the notes after the results.", "structure": {"cell": {"a": 8.781, "b": 5.214, "c": 8.935, "beta": 109.5}, "sites": [["Sc", "2a", 0, 0, 0], ["Hf", "2a", 0.1221, 0, 0.3795], ["Hf", "2a", 0.4945, 0, 0.4994], ["Hf", "2a", 0.617, 0, 0.8738], ["Mn", "2a", 0.0428, 0, 0.6881], ["Mn", "2a", 0.3085, 0, 0.9381], ["Mn", "2a", 0.5759, 0, 0.1878], ["Mn", "2a", 0.8071, 0, 0.4375], ["Mn", "4b", 0.2938, 0.2497, 0.6895], ["Mn", "4b", 0.3259, 0.2509, 0.1864]], "relaxed_in": "r²SCAN", "starting_structure": "a calculated one from the Alexandria database"}, "values": {"filled_shells": {"Sc 3d": {"electrons_per_atom": 1.9, "centre_eV": -1.67, "lower_mark_eV": -4.1, "upper_mark_eV": -0.3}, "Hf 5d": {"electrons_per_atom": 3.2, "centre_eV": -1.87, "lower_mark_eV": -4.2, "upper_mark_eV": -0.4}, "Mn 3d": {"electrons_per_atom": 5.7, "centre_eV": -2.77, "lower_mark_eV": -4.1, "upper_mark_eV": -0.9}}, "states_at_the_fermi_level_per_eV_per_atom": 0.64, "mean_states_per_eV_per_atom_in_ranges_from_the_fermi_level": {"−1.5 to 0 eV": 0.95, "−0.3 to 0 eV": 0.75, "0 to 0.3 eV": 0.66, "0 to 1.5 eV": 1.13}, "shares_at_the_fermi_level_percent": {"Mn 3d": 48, "Hf 5d": 25, "Sc 3d": 8, "the rest": 19}, "states_at_the_fermi_level_per_eV_per_atom_of_its_element": {"Sc 3d": 0.59, "Hf 5d": 0.64, "Mn 3d": 0.46}}, "ground_state": {"method": "r²SCAN", "program": "our DFT code", "energy_above_hull_meV_per_atom": 36, "magnetic_order": "ferrimagnetic", "kind_of_order_is_decided_in_this_method": false}, "notes_on_the_results": {"notes": ["Within 1.5 eV of the Fermi level the density of states, per eV and atom and averaged over about 0.1 eV, is highest (1.52) at +1.10 eV. Within 1.5 eV of the Fermi level it is lowest (0.64) at the Fermi level.", "The remaining notes are on the crystal's structure and ground state.", "The crystal's relaxation began in space group R3m with 12 atoms in the primitive cell, and didn't keep that symmetry.", "The magnetic order is undecided, since the lowest states are too close to rank with confidence."]}, "run_times": {"this_property": ["Our DFT code, r²SCAN single point with density of states (12 atoms, 9×9×9 k-mesh, 16×16×16 k-mesh for the density of states, spin-polarised): 11 min on 16 vCPUs (AMD EPYC)."]}}